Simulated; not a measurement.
{"formula": "ThCo2Ge2", "space_group": "I4/mmm", "property": "magnetocrystalline anisotropy and orbital moments", "method": {"name": "r²SCAN with spin–orbit coupling, in the projected form, by second variation, summed by tetrahedra", "program": "dft", "known_error": "On 20 ferromagnetic metals in our tests, given their measured structures and orders, it had the measured easy direction for 16 and the anisotropy constant within a factor of two for 10, but another order can reverse its sign. r²SCAN has no unique form for spins that can tilt. On 60 random magnets with small cells, in the DFT code but with smearing, older PAW data and coarser k-meshes, the spin–orbit part in its multicollinear form, which we trust less, differed from the projected form's by a median of 21%, and had the other sign for 6. In the projected form, second variation came within 10% of self-consistent runs for 56 of the 58 of those that had both."}, "notes": ["With so heavy an element, second variation can be a third off a self-consistent result.", "The anisotropy is for 0 K, and includes the dipolar energy. We haven't tested the orbital moments against measurements.", "The remaining notes are on the crystal's structure and ground state.", "r²SCAN can give a metal moments that are too large, or that the real one lacks, and can choose the wrong order."], "caution": "The crystal's structure or ground state is in some doubt; see the notes after the results.", "values": {"anisotropy_constant_MJ_per_m3": -2.02, "anisotropy_energy_meV_per_magnetic_atom": -0.52, "easy_plane_at_right_angles_to": "c", "direction_is_clear_of_the_k_point_error": true, "field_that_turns_it_out_of_the_plane_T": 21, "spin_magnetisation_T": 0.24, "orbital_moments_μB": {"spins along c": {"Th": -0.011, "Co": 0.051}, "spins along a": {"Th": -0.021, "Co": 0.061}}}, "structure": {"cell": {"a": 4.163, "c": 9.624}, "sites": [["Th", "2a", 0, 0, 0], ["Co", "4d", 0, 0.5, 0.25], ["Ge", "4e", 0, 0, 0.3638]], "relaxed_in": "r²SCAN", "starting_structure": "a calculated one from the Materials Project"}, "ground_state": {"method": "r²SCAN", "program": "dft", "energy_above_hull_meV_per_atom": 0, "magnetic_order": "ferromagnetic"}, "notes_on_the_results": {"notes": ["Spin–orbit coupling is added to the collinear state by second variation. In r²SCAN the spin moments within atomic spheres are Th −0.06, Co 0.98 μB.", "The spins lie in the plane at right angles to c. Along c they cost 0.52 meV per magnetic atom more, so K = −2.02 MJ/m³, to within about 0.03 from the k-points and how they are summed.", "In meV per magnetic atom, the energy along a less that along c is made of −0.54 from spin–orbit coupling in second variation with smearing, +0.02 from removing the smearing and +0.00 from the dipolar fields between the atoms (without a sample's shape). Half the change in each element's spin–orbit energy is Th −0.29, Co −0.28, Ge +0.04. That splits what two elements cause together equally between them, and would add up to the first part if second order were exact.", "Orbital moments are means over a site's atoms, projected on orthogonalised (Löwdin) atomic orbitals, in second variation, and positive where parallel to the atom's spin.", "As a magnet it has no easy axis, and so no magnetic hardness.", "The dipolar part is summed over the spin density of the run without spin–orbit coupling. It leaves out each atom's field on itself, taking an atom to be all the points that lie nearest to it.", "In its projected form, r²SCAN sees the spin density only along the direction that is being tested, so a tilt of the spins away from that direction has no exchange field.", "The finest k-mesh has 4,096 points. The directions' energies are summed on it by tetrahedra, which have no smearing but converge more slowly with the k-mesh. The density, the spin and orbital moments and the elements' shares have a Gaussian smearing of 0.1 eV. The PAW data and the cutoff, of 561 eV, are the defaults of the DFT code.", "The remaining notes are on the crystal's structure and ground state.", "Learned potentials relaxed some other structures of this formula and put them higher, and DFT didn't calculate them, so one may still be lower."]}, "run_times": {"this_property": ["r²SCAN single point (5 atoms, 512 k-points, spin-polarised): 26 s on 4 vCPUs (Intel Xeon).", "NumPy and SciPy, dipolar sum over the spin density: 4 s on 4 vCPUs (Intel Xeon).", "r²SCAN single point with force-theorem magnetic anisotropy, continued from the converged state, 2 runs (5 atoms, 512 k-points, spin-polarised): 63 s and 3.2 min (4,096-point k-mesh for the non-self-consistent bands) on 4 vCPUs (Intel Xeon).", "Together these used 19 vCPU-minutes."]}}